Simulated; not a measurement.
{"formula": "CoSi", "space_group": "Pnma", "property": "altermagnetism and spin splitting", "method": {"name": "r²SCAN", "program": "dft", "known_error": "Its classing of a given order agreed with a second analysis for all 137 antiferromagnets in our tests, so it is as sure as the calculated order and structure."}, "notes": ["The remaining notes are on the crystal's structure and ground state.", "r²SCAN puts the magnetic metals Cr, Fe and Co too low in energy beside many of their compounds, so one that has been made can seem unstable, most of all where that element is among its competing phases.", "r²SCAN can choose the wrong magnetic order, or give one to a crystal that really has none."], "caution": "The crystal's structure or ground state is in some doubt; see the notes after the results.", "structure": {"cell": {"a": 5.272, "b": 2.928, "c": 5.953}, "sites": [["Co", "4c", 0.0032, 0.25, 0.198], ["Si", "4c", 0.1874, 0.25, 0.5607]], "relaxed_in": "r²SCAN", "starting_structure": "a calculated one from the Alexandria database"}, "values": {"is_altermagnet": false, "largest_spin_moment_within_a_sphere_μB": 0.71, "best_other_order_less_best_altermagnet_meV_per_magnetic_atom": -34}, "ground_state": {"method": "r²SCAN", "program": "dft", "energy_above_hull_meV_per_atom": 53, "magnetic_order": "antiferromagnetic"}, "notes_on_the_results": {"notes": ["In the calculated order, spins are opposed in all of the Co–Co pairs at 2.71 Å and in all at 2.78 Å. The real crystal's pattern can be another.", "It isn't an altermagnet, since an inversion takes one spin's atoms to the other's, which makes the two spins' bands the same at every k-point. Of the orders that were searched, the best altermagnet lies 34 meV per Co higher. That compares the best order of each sort on the structure and k-points of the search's rougher runs, and so leaves out what each gains by relaxing.", "The remaining notes are on the crystal's structure and ground state.", "The crystal lies 53 meV per atom above another structure of this formula, a measured one (COD 1010036) in space group P2_13.", "Calculated moments can open a gap as narrow as this crystal's in one that is really a metal, as r²SCAN's do in TaSe₂, though a real gap may also be wider."]}}